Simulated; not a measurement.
{"subject": "A step of wet etching: the Si–Si bond of Si(OH)₃–Si(OH)₃, attacked in water by peracetic acid, as an oxidant, with 3 further water molecules", "context": "The cluster is a free molecule that stands for one site of silicon, with no lattice to hold it. The etchant is met in mixtures of HF, H₂O₂ and acetic acid. Clusters and etchants are crossed systematically, so this needn't be a workable etch, and one step's rate isn't a film's etch rate.", "cluster_smiles": "O[Si:1](O)(O)[Si:2](O)(O)O", "etchant_smiles": "[OH:3][O:4]C(C)=O", "numbered_atoms": "1 is the centre, 2 leaves it, and 3 or an atom like it attacks, and parts from 4. Protons on N, O, S and halogens are free to move, so the names are of the starting forms.", "total_charge": 0, "method": {"search": "A learned potential (OrbMol-v2), with a correction for the solvent that we fitted to DFT, searched at random for the complexes, intermediates and saddles, with protons passing directly or by way of the other molecules. It kept only paths on which the named etchant breaks the named bond, though a water may bind the centre too, and which leave the cluster's other bonds whole. So an attack by another of the molecules, on another bond or on a capping group may be faster. Most of that search ran on a quicker network that we taught to copy the potential, which then refined the lowest. All structures are closed shells, so no path by way of radicals, or of the solid's own electrons and holes, was searched.", "structures_and_vibrations": "B3LYP-D4 in PySCF, in a C-PCM continuum of water with SMD's radii (but at least 2 Å for metals), then converged the lowest candidates, followed each saddle downhill to both its ends by relaxations in short steps, and gave the vibrations, by differences of its forces. Its basis is def2-SVP on H to F, and def2-TZVP on heavier atoms without the main groups' f functions, with diffuse functions on N, chalcogens and halogens. Every structure, vibration and energy here is from DFT or beyond. ", "energies": "Final energies are single points by PySCF, in the def2-TZVPD basis with density fitting, in SMD's continuum of water at 25 °C, with SMD18's radii for Br and I and at least 2 Å for each metal. Elements past Kr have def2's scalar-relativistic core potentials, and there is no other relativity, no spin–orbit coupling and no counterpoise correction. The second continuum is C-PCM, with 1.2 times the van der Waals radii (1.32 Å for H, and at least 2.4 Å for metals) and no surface tensions. The values in a vacuum are on the same structures. There most ions with two or more negative charges don't bind their last electrons, which only the basis holds in. CCSD(T) is a composite estimate of its basis limit in a vacuum, with ωB97M-V's solvation energy added: Hartree–Fock in quadruple zeta, MP2's correlation extrapolated from triple and quadruple zeta (both by PySCF), and Psi4's DLPNO-CCSD(T) less its local MP2 in triple zeta, with its normal cut-offs, but for a tight one on pairs and looser ones on triples. The bases are jun-cc-pV(n+d)Z for H, B to F and Al to Cl, cc-pwCVnZ for the d block, and aug-cc-pwCVnZ less its highest diffuse shell for the heavier p block, with core potentials from Cu on. The d block's outer cores and the heavier p block's d shells are correlated, and other cores are frozen. On 14 small reactions of ours, the local approximation was 0.014 eV (0.6% of their mean size) from canonical CCSD(T) on average, and at most 0.04 eV (3%), and bound every complex a little too weakly.", "charges_and_bond_orders": "Charges, Wiberg's bond orders (both in intrinsic atomic orbitals) and frontier levels are ωB97M-V's in SMD. Atoms are numbered by their lines in that point's own structure, and angles are in degrees.", "free_energies": "A free energy adds to each method's energy the zero-point and thermal terms of a rigid rotor and harmonic oscillator, with Grimme's free-rotor entropy for soft modes, at 1 mol/L. Each state is the lowest arrangement that was found for it, with no symmetry number or entropy of conformers, so values are for one bond. Changes of conformer and of hydrogen bonds, the moves of protons away from an intermediate's centre or within the reactants' and products' complexes, and a metal's uptake of water are all taken to be fast.", "barriers_and_rates": "The barrier is the largest rise in free energy along the path, from the separate reactants, their complex, or any intermediate that is reached before that rise's top. B3LYP-D4, with estimated thermal terms, judges which minima off the path are so reached. But where such a minimum seemed deep enough to raise the barrier, and its way in lay within about 30 kJ/mol of that top, ωB97M-V at 25 °C settles it for all methods. Every method's barrier is along the path that is lowest by ωB97M-V, which needn't be its own lowest. Rates are Eyring's, with no tunnelling or recrossing. The continuum is that of pure water at 25 °C at every temperature, which is a rough stand-in for a hot or concentrated bath, and its own entropy is counted in the energy. Bringing molecules together costs a gas's entropy here, so a barrier from the separate reactants probably grows too fast with temperature, by roughly 15 kJ/mol in 100 K, and these rates give no reliable activation energy."}, "known_errors": "These calculations missed their check against measurements, in every method. On 31 measured rates of molecules in water, ωB97M-V's barriers are 13 kJ/mol (17%) off on average, which is over a hundredfold in rate. It orders 49 of 53 clearly different pairs of molecules' rates rightly, but its differences are about as far off as the measured ones are large. Against 19 etch rates of Si, Ge and their compounds, each taken as one site's barrier, it's 27 kJ/mol (30%) off, and orders only 16 of 21 clear pairs rightly, so it doesn't predict selectivities. Its 22 activation energies are 30 kJ/mol (51%) too low on average. No molecule tested an oxidation, fluoride's attack on Si, or any bond of Si or Ge but Si–O, and nothing tested HfO₂, ZrO₂, a low-k film or any III–V compound but AlN. For Si–Si and Si–H bonds, ωB97M-V's barriers are 4 kJ/mol (5%) off on average against five etch rates of silicon, in baths with no oxidant. In our oxidations by peroxides, ωB97M-V is on average 14 kJ/mol (about 12% of the barrier) above CCSD(T) at 100 highest saddles whose O–O is over 1.7 Å, by up to 49, but on average level with it at 292 shorter ones. So a barrier with a long O–O is probably too high, and its choice between two mechanisms with unlike O–O lengths is unreliable. The products' complex is the lowest oxidised form that was found, which may lie further steps beyond the last saddle. In our own tests, three new searches in place of the one, with an earlier and less thorough way of following them up, moved 102 barriers by 4 kJ/mol (6%) on average, 13 of them by over 10, and by at most 26. Converging and vibrating the structures again in a triple-zeta basis on every atom moved 21 smaller cases' barriers by 1.2 kJ/mol (1.4%) on average, and by at most 4. The forces leave out the grid's response. Adding it, on a finer grid, moved 34 structures' free energies by 0.3 kJ/mol on average (0.4% of a typical barrier), and by at most 3.", "separate_reactants": {"about": "The zero of every level is the cluster alone at 1 mol/L, and the etchant together with its waters at 1 mol/L, each in the continuum.", "cluster": {"centre": "Si2", "centre's_charge": 1.48, "centre's_neighbours": [{"atoms": "Si2–Si5", "group": "Si(O)(O)(O), which leaves", "length_ang": 2.336, "bond_order": 0.81, "charge": 1.48}, {"atoms": "Si2–O1", "group": "OH", "length_ang": 1.647, "bond_order": 0.73, "charge": -0.92, "hydrogen_bonds_accepted": 0, "angle_from_the_leaving_atom": 113}, {"atoms": "Si2–O3", "group": "OH", "length_ang": 1.648, "bond_order": 0.73, "charge": -0.92, "hydrogen_bonds_accepted": 0, "angle_from_the_leaving_atom": 114}, {"atoms": "Si2–O4", "group": "OH", "length_ang": 1.647, "bond_order": 0.76, "charge": -0.91, "hydrogen_bonds_accepted": 0, "angle_from_the_leaving_atom": 105}], "highest_filled_eV": -10.017, "lowest_empty_eV": 0.655, "imaginary_modes_counted_as_real_per_cm": ["21i"]}, "etchant_with_its_waters": {"molecules": "C₂H₄O₃ + 3 H₂O", "highest_filled_eV": -11.032}}, "mechanism": "oxidation in several steps", "lowest_path_found": [{"point": "the reactants' complex", "molecules": "Si₂H₆O₆ + C₂H₄O₃ + 3 H₂O", "free_energy_at_25_C_kJ_per_mol": {"ωB97M-V": 8.4, "PBE0-D3(BJ)": 5.2, "r²SCAN-D4": 3.0, "LC-ωPBE-D3(BJ)": 11.0, "ωB97M-V in C-PCM": 17.9}, "energy_without_thermal_terms_by_ωB97M-V_kJ_per_mol": -61.8, "centre": "Si2", "centre's_charge": 1.49, "centre's_neighbours": [{"atoms": "Si2–Si5", "group": "Si(O)(O)(O), which leaves", "length_ang": 2.347, "bond_order": 0.8, "charge": 1.43}, {"atoms": "Si2–O1", "group": "OH", "length_ang": 1.635, "bond_order": 0.76, "charge": -0.93, "hydrogen_bonds_accepted": 0, "angle_from_the_leaving_atom": 113}, {"atoms": "Si2–O3", "group": "OH", "length_ang": 1.641, "bond_order": 0.75, "charge": -0.94, "hydrogen_bonds_accepted": 0, "angle_from_the_leaving_atom": 110}, {"atoms": "Si2–O4", "group": "OH", "length_ang": 1.653, "bond_order": 0.72, "charge": -0.92, "hydrogen_bonds_accepted": 0, "angle_from_the_leaving_atom": 111}]}, {"point": "saddle 1", "what": "Between the two ends of its descents, Si2–O9 forms.", "unstable_mode_per_cm": "71i", "that_mode_mostly_changes": ["Si2–O9"], "free_energy_at_25_C_kJ_per_mol": {"ωB97M-V": 87.4, "PBE0-D3(BJ)": 81.9, "r²SCAN-D4": 72.1, "LC-ωPBE-D3(BJ)": 92.3, "ωB97M-V in C-PCM": 90.1}, "energy_without_thermal_terms_by_ωB97M-V_kJ_per_mol": 11.4, "centre": "Si2", "centre's_charge": 1.42, "centre's_neighbours": [{"atoms": "Si2–Si5", "group": "Si(O)(O)(O), which leaves", "length_ang": 2.351, "bond_order": 0.8, "charge": 1.5}, {"atoms": "Si2–O1", "group": "OH", "length_ang": 1.682, "bond_order": 0.65, "charge": -0.86, "hydrogen_bonds_accepted": 1, "angle_from_the_leaving_atom": 112}, {"atoms": "Si2–O3", "group": "OH", "length_ang": 1.647, "bond_order": 0.74, "charge": -0.91, "hydrogen_bonds_accepted": 0, "angle_from_the_leaving_atom": 120}, {"atoms": "Si2–O4", "group": "OH", "length_ang": 1.658, "bond_order": 0.75, "charge": -0.91, "hydrogen_bonds_accepted": 0, "angle_from_the_leaving_atom": 102}, {"atoms": "Si2–O9", "group": "O(O)", "length_ang": 2.855, "bond_order": 0.07, "charge": -0.59, "hydrogen_bonds_accepted": 1, "angle_from_the_leaving_atom": 79}]}, {"point": "intermediate 1", "what": "an adduct", "molecules": "Si₂C₂H₉O₉⁻ + H₃O⁺ + 2 H₂O", "free_energy_at_25_C_kJ_per_mol": {"ωB97M-V": 64.3, "PBE0-D3(BJ)": 62.4, "r²SCAN-D4": 46.7, "LC-ωPBE-D3(BJ)": 75.0, "ωB97M-V in C-PCM": 77.5}, "energy_without_thermal_terms_by_ωB97M-V_kJ_per_mol": -14.7, "centre": "Si2", "centre's_charge": 1.43, "centre's_neighbours": [{"atoms": "Si2–Si5", "group": "Si(O)(O)(O), which leaves", "length_ang": 2.369, "bond_order": 0.75, "charge": 1.45}, {"atoms": "Si2–O1", "group": "OH", "length_ang": 1.725, "bond_order": 0.59, "charge": -0.84, "hydrogen_bonds_accepted": 1, "angle_from_the_leaving_atom": 118}, {"atoms": "Si2–O3", "group": "OH", "length_ang": 1.683, "bond_order": 0.7, "charge": -0.92, "hydrogen_bonds_accepted": 0, "angle_from_the_leaving_atom": 129}, {"atoms": "Si2–O4", "group": "OH", "length_ang": 1.738, "bond_order": 0.59, "charge": -0.95, "hydrogen_bonds_accepted": 0, "angle_from_the_leaving_atom": 88}, {"atoms": "Si2–O9", "group": "O(O)", "length_ang": 1.836, "bond_order": 0.48, "charge": -0.55, "hydrogen_bonds_accepted": 0, "angle_from_the_leaving_atom": 83}]}, {"point": "saddle 2", "what": "Between the two ends of its descents, Si5–O9 forms, Si2–Si5 breaks, O9–O10 breaks and H31 moves from O16 to O13.", "unstable_mode_per_cm": "370i", "that_mode_mostly_changes": ["O9–O10", "Si5–O9"], "free_energy_at_25_C_kJ_per_mol": {"ωB97M-V": 77.1, "PBE0-D3(BJ)": 67.8, "r²SCAN-D4": 38.3, "LC-ωPBE-D3(BJ)": 97.0, "ωB97M-V in C-PCM": 88.4}, "energy_without_thermal_terms_by_ωB97M-V_kJ_per_mol": -0.7, "centre": "Si2", "centre's_charge": 1.49, "centre's_neighbours": [{"atoms": "Si2–Si5", "group": "Si(O)(O)(O), which leaves", "length_ang": 2.417, "bond_order": 0.66, "charge": 1.46}, {"atoms": "Si2–O1", "group": "OH", "length_ang": 1.717, "bond_order": 0.6, "charge": -0.85, "hydrogen_bonds_accepted": 1, "angle_from_the_leaving_atom": 117}, {"atoms": "Si2–O3", "group": "OH", "length_ang": 1.68, "bond_order": 0.7, "charge": -0.92, "hydrogen_bonds_accepted": 0, "angle_from_the_leaving_atom": 132}, {"atoms": "Si2–O4", "group": "OH", "length_ang": 1.724, "bond_order": 0.6, "charge": -0.95, "hydrogen_bonds_accepted": 0, "angle_from_the_leaving_atom": 86}, {"atoms": "Si2–O9", "group": "O(O)", "length_ang": 1.769, "bond_order": 0.56, "charge": -0.55, "hydrogen_bonds_accepted": 0, "angle_from_the_leaving_atom": 77}], "other_changing_bonds": [{"atoms": "Si5–O9", "length_ang": 2.648, "bond_order": 0.13}, {"atoms": "O9–O10", "length_ang": 1.583, "bond_order": 0.77}]}, {"point": "the products' complex", "molecules": "Si₂H₆O₇ + C₂H₄O₂ + 3 H₂O", "free_energy_at_25_C_kJ_per_mol": {"ωB97M-V": -593.6, "PBE0-D3(BJ)": -573.4, "r²SCAN-D4": -585.4, "LC-ωPBE-D3(BJ)": -580.7, "ωB97M-V in C-PCM": -589.6}, "energy_without_thermal_terms_by_ωB97M-V_kJ_per_mol": -671.2, "centre": "Si2", "centre's_charge": 1.94, "centre's_neighbours": [{"atoms": "Si2–Si5", "group": "Si(O)(O)(O)(O), which leaves", "length_ang": 3.117, "bond_order": 0, "charge": 1.94}, {"atoms": "Si2–O1", "group": "OH", "length_ang": 1.629, "bond_order": 0.77, "charge": -0.93, "hydrogen_bonds_accepted": 0}, {"atoms": "Si2–O3", "group": "OH", "length_ang": 1.632, "bond_order": 0.76, "charge": -0.93, "hydrogen_bonds_accepted": 0}, {"atoms": "Si2–O4", "group": "OH", "length_ang": 1.643, "bond_order": 0.74, "charge": -0.92, "hydrogen_bonds_accepted": 0}, {"atoms": "Si2–O9", "group": "O(Si)", "length_ang": 1.627, "bond_order": 0.71, "charge": -1.03, "hydrogen_bonds_accepted": 0}]}], "barrier": {"at_25_C_kJ_per_mol": {"ωB97M-V": 87.4, "PBE0-D3(BJ)": 81.9, "r²SCAN-D4": 72.1, "LC-ωPBE-D3(BJ)": 97.0, "ωB97M-V in C-PCM": 90.1}, "range_over_the_methods_kJ_per_mol": 24.9, "that_range_as_percent_of_ωB97M-V's_barrier": 29, "by_ωB97M-V_it_runs": "from the separate reactants to saddle 1", "its_parts_by_ωB97M-V_kJ_per_mol": {"energy_in_a_vacuum": -2.0, "the_continuum": 13.3, "zero_point_energy": 11.9, "thermal_enthalpy": -7.2, "minus_T_times_entropy": 71.3}, "the_same_rise_by_the_structures'_B3LYP-D4_kJ_per_mol": 68.0}, "rates": [{"celsius": 25, "barrier_by_ωB97M-V_kJ_per_mol": 87.4, "log10_of_the_rate_per_second_with_1_mol_per_L_of_etchant": {"ωB97M-V": -2.5, "PBE0-D3(BJ)": -1.5, "r²SCAN-D4": 0.2, "LC-ωPBE-D3(BJ)": -4.2, "ωB97M-V in C-PCM": -3.0}, "log10_of_the_dilute_rate_constant_from_the_separate_reactants_by_ωB97M-V_L_per_mol_s": -2.5}, {"celsius": 80, "barrier_by_ωB97M-V_kJ_per_mol": 100.3, "log10_of_the_rate_per_second_with_1_mol_per_L_of_etchant": {"ωB97M-V": -2.0, "PBE0-D3(BJ)": -1.2, "r²SCAN-D4": 0.3, "LC-ωPBE-D3(BJ)": -3.4, "ωB97M-V in C-PCM": -2.4}}], "net_reaction": {"about": "That bond's reaction with the neutral reagent, between separate molecules in the continuum with no explicit water, each at 1 mol/L but for water, which is pure. The path's own products may differ from these, as by taking up water. Against eight measured equilibria, ωB97M-V's net reactions are 28 kJ/mol (109%) too favourable for the four in which HF replaces a borate's OH, and 6 (47%) off on average for the rest.", "smiles": "CC(=O)OO + O[Si](O)(O)[Si](O)(O)O >> CC(=O)O + O[Si](O)(O)O[Si](O)(O)O", "free_energy_at_25_C_kJ_per_mol": {"ωB97M-V": -592.6, "PBE0-D3(BJ)": -565.5, "r²SCAN-D4": -575.7, "LC-ωPBE-D3(BJ)": -581.8, "CCSD(T)": -601.7, "ωB97M-V in C-PCM": -592.9}, "energy_without_thermal_terms_by_ωB97M-V_kJ_per_mol": -604.5}, "other_saddles_or_held_points": {"about": "These are the structures' own B3LYP-D4 energies, with no thermal terms, above the reactants' complex. None is on the paths above.", "list": [{"between": ["the reactants' complex", "an adduct"], "is_a_saddle": true, "energy_kJ_per_mol": 70.0, "changing_bonds_ang": ["Si–O 2.72", "O–H 1.49", "O–H 1.04"]}]}, "starts_in_the_search": 5999, "series": ["Si(OH)₃ bound to a substituted Si, in which what changes is the group that leaves", "Si(OH)₃–Si(OH)₃ with each etchant"], "structures_ang": {"the separate cluster": ["O 2.324 0.588 -0.226", "Si 0.877 0.021 -0.774", "O 1.326 -1.467 -1.319", "O 0.245 0.962 -1.968", "Si -0.762 -0.039 0.889", "O -2.054 -0.800 0.209", "O -1.147 1.452 1.476", "O -0.252 -0.780 2.270", "H 2.359 1.477 0.156", "H 0.657 -2.022 -1.749", "H 0.760 1.139 -2.772", "H -2.864 -0.937 0.726", "H -1.498 2.112 0.859", "H 0.029 -1.706 2.223"], "the reactants' complex": ["O 1.478 0.821 0.504", "Si 0.437 1.994 0.041", "O -0.071 2.764 1.398", "O 1.295 3.081 -0.862", "Si -1.400 1.152 -1.154", "O -1.009 -0.202 -2.027", "O -2.645 0.682 -0.181", "O -1.956 2.369 -2.110", "O -1.269 -2.505 -0.748", "O -0.171 -2.510 0.166", "C -0.419 -1.859 1.327", "C 0.705 -2.045 2.292", "O -1.440 -1.228 1.526", "O -1.376 1.120 3.121", "O 1.272 -0.219 -3.367", "O 2.257 -1.278 -1.042", "H 1.771 0.096 -0.099", "H -0.553 2.208 2.066", "H 0.816 3.816 -1.277", "H -1.130 -1.653 -1.271", "H -2.450 -0.070 0.413", "H -2.764 2.243 -2.633", "H 1.619 0.678 -3.494", "H 1.633 -2.332 1.785", "H 0.414 -2.848 2.989", "H 0.840 -1.117 2.862", "H -1.399 0.247 2.676", "H -0.877 0.971 3.938", "H -0.179 -0.181 -2.591", "H 1.786 -0.592 -2.612", "H 1.639 -1.972 -0.751", "H 3.146 -1.633 -0.885"], "saddle 1": ["O 0.616 1.821 1.169", "Si 1.569 1.625 -0.203", "O 0.752 2.134 -1.540", "O 2.817 2.704 -0.045", "Si 2.700 -0.436 -0.213", "O 2.650 -1.092 1.295", "O 2.255 -1.520 -1.360", "O 4.284 -0.152 -0.581", "O -0.592 -0.192 -0.631", "O -1.683 0.288 -1.433", "C -2.803 0.507 -0.763", "C -3.910 1.008 -1.639", "O -2.923 0.318 0.448", "O -0.119 -2.674 -0.626", "O 0.210 -2.180 1.979", "O -1.015 0.080 2.168", "H 0.974 2.405 1.858", "H -0.024 1.592 -1.762", "H 2.631 3.656 -0.086", "H 1.807 -1.483 1.625", "H 1.437 -2.050 -1.199", "H 4.693 0.658 -0.243", "H -0.477 -1.717 -0.722", "H -4.199 2.013 -1.292", "H -4.781 0.347 -1.519", "H -3.611 1.051 -2.693", "H -0.703 -3.260 -1.128", "H 0.002 -2.576 1.090", "H -0.566 -0.838 2.137", "H 0.082 -2.873 2.645", "H -1.739 0.086 1.447", "H -0.333 0.750 1.818"], "intermediate 1": ["O 0.214 1.831 1.020", "Si 1.220 1.499 -0.341", "O 1.022 2.614 -1.586", "O 2.618 2.314 0.294", "Si 2.505 -0.491 -0.333", "O 2.778 -0.965 1.236", "O 1.990 -1.786 -1.221", "O 4.002 -0.204 -0.991", "O -0.084 0.380 -0.985", "O -1.336 1.029 -1.406", "C -2.429 0.398 -1.007", "C -3.673 1.029 -1.553", "O -2.421 -0.591 -0.276", "O -0.457 -2.676 -0.268", "O 0.420 -2.074 2.217", "O -1.114 -0.032 2.036", "H 0.636 2.401 1.682", "H 0.271 2.455 -2.175", "H 2.619 3.280 0.216", "H 2.011 -1.359 1.708", "H 1.107 -2.148 -0.979", "H 4.380 0.666 -0.794", "H -1.122 -1.961 -0.366", "H -4.349 1.247 -0.713", "H -4.168 0.293 -2.205", "H -3.459 1.943 -2.119", "H -0.892 -3.489 -0.567", "H 0.095 -2.522 1.394", "H -0.489 -0.825 2.214", "H 0.316 -2.704 2.948", "H -1.675 -0.316 1.266", "H -0.537 0.763 1.652"], "saddle 2": ["O 0.294 1.888 1.106", "Si 1.235 1.586 -0.298", "O 0.998 2.778 -1.459", "O 2.708 2.269 0.280", "Si 2.434 -0.511 -0.374", "O 2.721 -0.981 1.192", "O 1.911 -1.801 -1.257", "O 3.918 -0.215 -1.055", "O 0.037 0.457 -0.946", "O -1.342 1.066 -1.428", "C -2.393 0.399 -1.023", "C -3.671 0.904 -1.630", "O -2.360 -0.551 -0.232", "O -0.505 -2.692 -0.250", "O 0.396 -2.086 2.226", "O -1.081 0.004 2.041", "H 0.732 2.439 1.772", "H 0.206 2.667 -2.004", "H 2.804 3.228 0.167", "H 1.961 -1.374 1.677", "H 1.034 -2.169 -0.997", "H 4.288 0.657 -0.847", "H -1.166 -1.970 -0.334", "H -4.396 1.082 -0.822", "H -4.071 0.108 -2.278", "H -3.520 1.817 -2.218", "H -0.948 -3.499 -0.552", "H 0.054 -2.537 1.412", "H -0.476 -0.802 2.223", "H 0.298 -2.707 2.964", "H -1.615 -0.253 1.236", "H -0.485 0.798 1.709"], "the products' complex": ["O 2.078 2.554 0.644", "Si 0.610 1.848 0.639", "O -0.042 2.260 -0.799", "O -0.330 2.330 1.898", "Si 1.546 -1.120 0.469", "O 0.635 -2.434 0.782", "O 2.022 -1.053 -1.093", "O 2.857 -1.235 1.427", "O 0.704 0.237 0.843", "O -1.914 0.344 -1.347", "C -2.702 -0.021 -0.468", "C -3.500 0.940 0.357", "O -2.884 -1.285 -0.158", "O 3.910 1.199 2.167", "O -0.096 -1.094 -2.796", "O -1.170 -2.985 -1.210", "H 2.770 2.167 1.233", "H -0.817 1.727 -1.084", "H -0.581 3.264 1.948", "H -0.016 -2.722 0.100", "H 1.316 -1.027 -1.787", "H 3.283 -0.397 1.725", "H 3.893 1.373 3.123", "H -2.985 1.060 1.324", "H -4.504 0.543 0.558", "H -3.554 1.917 -0.139", "H 4.835 1.329 1.902", "H -0.786 -0.520 -2.385", "H -1.468 -3.863 -1.492", "H -0.081 -0.883 -3.741", "H -2.260 -1.911 -0.646", "H -0.768 -2.544 -1.996"]}, "run_times": ["search by a learned potential (OrbMol-v2) plus a model of solvation (32 atoms): 922 s on 32 vCPUs (Intel Xeon).", "convergence of saddles, with the descents to their ends, by B3LYP-D4 in C-PCM water, in PySCF, 10 runs (32 atoms): 551 to 1,616 s each on 16 vCPUs (AMD EPYC, Intel Xeon).", "relaxation of the lowest candidates by B3LYP-D4 in C-PCM water, in PySCF, 3 runs (32 atoms): 588 to 663 s each on 16 vCPUs (AMD EPYC).", "vibrations by B3LYP-D4 in C-PCM water, in PySCF, 5 runs (32 atoms): 924 to 1,325 s each on 32 vCPUs (AMD EPYC, Intel Xeon).", "def2-TZVPD single points in PySCF, in four functionals in SMD water, and in ωB97M-V also in C-PCM and a vacuum, 6 runs (32 atoms): 1,078 to 1,285 s each on 8 vCPUs (AMD EPYC, Intel Xeon).", "search by a learned potential (OrbMol-v2) plus a model of solvation, 3 runs (14 to 18 atoms): 84 to 634 s each on 16 vCPUs (AMD EPYC).", "relaxation of the lowest candidates by B3LYP-D4 in C-PCM water, in PySCF, 4 runs (8 to 18 atoms): 30 to 353 s each on 4 vCPUs (AMD EPYC).", "vibrations by B3LYP-D4 in C-PCM water, in PySCF, 3 runs (14 to 18 atoms): 167 to 214 s each on 16 vCPUs (AMD EPYC).", "search by a learned potential (OrbMol-v2) plus a model of solvation, 2 runs (8 to 9 atoms): 22 to 279 s each on 4 vCPUs (AMD EPYC).", "vibrations by B3LYP-D4 in C-PCM water, in PySCF, 2 runs (8 to 9 atoms): 50 to 58 s each on 4 vCPUs (AMD EPYC).", "relaxation of the lowest candidates by B3LYP-D4 in C-PCM water, in PySCF (15 atoms): 308 s on 8 vCPUs (Intel Xeon).", "def2-TZVPD single points in PySCF, in four functionals in SMD water, and in ωB97M-V also in C-PCM and a vacuum, 5 runs (8 to 18 atoms): 44 to 325 s each on 4 vCPUs (AMD EPYC)."]}